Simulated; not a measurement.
{"formula": "MgO", "space_group": "Fm-3m", "property": "point defect", "of": {"defect": "interstitial Ni"}, "method": {"name": "HSE06 supercell at one k-point, with the atoms relaxed from where r²SCAN left them after a search in PBEsol, and corrected for its size, with r²SCAN's changes of energy in a larger supercell of 160 atoms", "program": "VASP 6.6.1, with our DFT code for the band gap and the permittivities, and pydefect 0.10.1 for the correction", "known_error": "Twelve levels of V to Ni in five semiconductors, none an oxide or halide, lay 0.2 eV too near the valence band on average and up to 0.75; those tests had no larger supercell and no relaxation in the hybrid. This method failed a later check on impurities of many sorts, though it would have passed without the cases in Ge. It missed 11 of 52 measured levels, and we allowed at most a fifth. With each missed one put at a band edge, it was off by 17% of the gap on average, and a guess of mid-gap by 24%. That leaves out 54 more, which it hadn't settled or hadn't been run for. Of the 33 in hosts other than Ge it missed 2, and was off by 9%, against that guess's 24%."}, "notes": ["Only its likeliest places were calculated, so a lower one may have been missed. Only the nearest neighbours are listed, so longer bonds may be left out.", "The remaining notes are on the crystal's structure and ground state.", "The gap in r²SCAN is typically 20 to 30% too narrow, by our tests."], "caution": "Some of these results are doubtful; see the notes after them.", "values": {"host_band_gap_eV": 6.54, "stable_charges": [2, 1, 0], "further_charges_may_be_stable": true, "transition_levels": [{"charges": "+2/+1", "above_valence_band_eV": 1.87, "below_conduction_band_eV": 4.68}, {"charges": "+1/0", "above_valence_band_eV": 4.24, "below_conduction_band_eV": 2.3}], "capture_of_a_carrier": {"charge_before": 0, "captures": "hole", "zero_phonon_line_eV": 4.24, "relaxation_energy_eV": 1.42, "mean_phonon_energy_meV": 63, "huang_rhys_factor": null, "classical_barrier_to_nonradiative_capture_eV": 1.4, "emission_peak_if_radiative_eV": 2.82, "emission_width_at_300_K_eV": 0.77}}, "structure": {"cell": {"a": 4.204}, "sites": [["Mg", "4a", 0, 0, 0], ["O", "4b", 0.5, 0.5, 0.5]], "relaxed_in": "r²SCAN", "starting_structure": "a measured one from the Crystallography Open Database"}, "ground_state": {"method": "r²SCAN", "program": "our DFT code", "energy_above_hull_meV_per_atom": 0, "magnetic_order": "none"}, "notes_on_the_results": {"notes": ["Charges from +4 to 0 were calculated, in a supercell of 78 atoms whose images lie 9.9 Å apart. There, at one mean-value k-point, away from Γ, VASP relaxed 24 defect structures with PBEsol, and then, with r²SCAN, the best at each charge that the defect held. A relaxation stops, often at its first step in the second functional, once it is predicted to gain under 4 meV more in the first or 8 meV in the second, and that gain is counted. One that runs out of steps may have up to 50 meV left. The size correction (after Kumagai and Oba) uses a static permittivity of 9.8.", "VASP then relaxed the perfect cell and six of the defect's structures in HSE06, on the same lattice. The perfect cell's atoms hardly moved. The valence-band top is the perfect cell's highest level, moved by r²SCAN's step from its k-point to the true top, and the gap of 6.5 eV is HSE06's by our DFT code.", "The study in r²SCAN has these doubts. At a charge of +3, but for the move of the valence-band top to HSE06's, holes are bound hardly more deeply than in the perfect crystal, if at all, and may lie on the host. So that charge isn't counted. Whether a charge more positive than +2 is stable isn't known, since that turns on an energy that this method can't give. The hybrid started only from its structures, so a level beside a charge of +3 isn't settled here either.", "With r²SCAN, VASP also relaxed the states that are stable or nearly so in a larger supercell, of 160 atoms whose images lie 12.6 Å apart, and corrected them likewise. That changed their energies by −0.21 eV at +3, −0.12 eV at +2, −0.07 eV at +1 and −0.08 eV at 0. HSE06 wasn't run in that cell, and its energies at those charges are given the same changes.", "As the Fermi level rises through the gap, the defect's charge goes from +2 to +1, then 0. (+2/+1) lies 1.87 eV above the valence-band top and 4.68 eV below the conduction-band bottom. (+1/0) lies 4.24 eV above the valence-band top and 2.30 eV below the conduction-band bottom. No negative state was found to be stable in the gap.", "Counting from the valence-band top, the study from r²SCAN's energies, in the same gap, has (+3/+2) at 0.09 eV; (+2/+1) at 2.06 eV; (+1/0) at 4.04 eV. Not all of that study's levels are settled.", "At a charge of +2, with two unpaired electrons and 79% of the atoms' spin on one Ni, it has 4 O at 1.76 to 1.93 Å. At a charge of +1, with one unpaired electron and 88% of the atoms' spin on one Ni, it has 3 O at 1.79 to 1.94 Å and 1 Mg at 2.07 Å, and one Mg atom has moved 0.7 Å away from it. At a charge of 0, it has 2 O at 1.80 Å and 2 Mg at 2.05 Å.", "The defect's own relaxation in HSE06 gained 0.15 eV at +4, 0.03 eV at +3, 0.01 eV at +2, 0.01 eV at +1 and 0.01 eV at 0.", "At a charge of 0 the defect can capture a hole from the valence-band top, which frees 4.24 eV. The atoms then move, by 5.4 amu^½ Å in mass-weighted distance, and give 1.42 eV to phonons, so the emission peaks at 2.82 eV. Of that relaxation, 0.51 eV is the correction for the cell's size, mostly for the ions' polarisation beyond it. The motion and its forces are only those within the cell. By the forces that set off that motion, the phonons' mean energy is 63 meV, and so the Huang–Rhys factor is 23. That makes the band 0.70 eV wide at half its height in the cold, and 0.77 eV at 300 K. The two states' parabolas cross 1.4 eV up, which is the classical barrier to capture without light. Any error in HSE06's gap passes into these energies. Stiff modes rule the phonons' mean energy, and far softer ones the atoms' motion, so that Huang–Rhys factor can't be trusted. This isn't the light of a transition within Ni's own d or f shells, which wasn't calculated. In our one test, HSE06 put the emission of C in GaN 0.6 eV too low.", "Where Ni has a partly filled d or f shell, its levels are less sure, since its starting structures and spins come from semilocal functionals, and a hybrid too can misplace such a shell. No run was made at a negative charge, since the search stops where PBEsol shows no level of the defect's own for more electrons, so such a state isn't ruled out.", "HSE06 often makes so wide a gap too narrow, by a few tenths of an eV or, in the widest, by over 2 eV, so levels may lie further from one edge or both than is given, and one just inside the true gap may be missed.", "The functionals r²SCAN and HSE06 agree that this defect can turn positive (a donor level), and that it is stable at a charge of +2, +1 and 0. A level counts here however deep it is, and needn't dope the crystal. Further charges may be stable in each. The defect has no settled list of charges in DD-RSH-CAM. Of the levels that can be compared, (+2/+1) differs most: r²SCAN, HSE06 and DD-RSH-CAM put it 31%, 29% and 49% of the way up their gaps, and differ by 20% of the gap. Levels that aren't settled in DD-RSH-CAM are left out of this comparison, and the functionals may differ more on those. These results aren't independent: each hybrid starts from r²SCAN's structures and spins and tries no other charge, and r²SCAN takes HSE06's band edges.", "Across a series of dopants between the atoms in this crystal, r²SCAN, HSE06 and DD-RSH-CAM mostly agree on the trend of the levels that all three give as values. Among 10 dopants, 93 pairs of those levels have the same charges and lie at least 5% of the gap apart in some functional, and all three put 79 of these pairs in the same order. That leaves out any level that one of them doesn't settle, on which they may agree less. On whether a dopant can turn positive, negative, both or neither anywhere in the gap, they agree for 8 of the 9 whose stable charges all three give.", "The remaining notes are on the crystal's structure and ground state.", "Learned potentials relaxed some other structures of this formula and put them higher, and DFT didn't calculate them, so one may still be lower."]}, "run_times": {"this_property": ["Our DFT code, r²SCAN single point (2 atoms, 8×8×8 k-mesh): 4 s on 4 vCPUs (Intel Xeon).", "Our DFT code, HSE06 single point (2 atoms, 7×7×7 k-mesh): 2 s on 16 vCPUs (Intel Xeon).", "Our DFT code, r²SCAN single point with band energies (2 atoms, 10×10×10 k-mesh, bands at 4 k-points): 6 s on 4 vCPUs (Intel Xeon).", "Our DFT code, r²SCAN DFPT Γ-point phonons, permittivity and Born charges with their ground state (2 atoms, 8×8×8 k-mesh, further k-points of its own for the field's response): 7 s on 4 vCPUs (Intel Xeon).", "pydefect, finite-size charge corrections, 39 runs: 1 to 3 s each on 4 vCPUs (AMD EPYC), summing to 83 s.", "Its runs, timed or not, include those on the perfect crystal, and the semilocal search for the defect's structures."]}}